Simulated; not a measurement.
{"formula": "Bi1.889In0.111Se3", "space_group": "R-3m", "property": "random alloy", "of": {"alloy": "(Bi1-xInx)2Se3", "x": 0.056}, "method": {"name": "r²SCAN+rVV10 on a special quasirandom cell of 90 atoms, at 0 K and without the entropy of mixing; the gap is HSE06's without spin–orbit coupling, self-consistent on one k-point, plus what a dense mesh adds in the end members, and with degenerate band edges averaged", "program": "The DFT code, and icet 4.0 for the arrangement", "known_error": "In our tests on 56 compounds of Tl, Pb or Bi, HSE06 without spin–orbit coupling missed the measured gap by 0.5 eV on average, and was usually too wide."}, "notes": ["In our tests two codes' mixing energies differed by up to 1.3 meV per atom, which here would be 0.06 eV in the interaction parameter.", "The cell holds only 2 In atoms, so it is a rough stand-in for a random alloy, above all for the bowing.", "The distances are means over each shared site's 6 nearest atoms.", "The formation energy is relative to rhombohedral Bi, fcc In and trigonal Se.", "Coordinates of k are in the reciprocal axes of the conventional cell."], "values": {"band_gap_eV": 0.94, "band_gap_with_spin_orbit_eV": null, "gap_type": "direct", "valence_top_at": "Γ", "conduction_bottom_at": "Γ", "gaps_to_the_conduction_edge_at_other_points_eV": {"zone-boundary point k = (0, 0, 1.5)": 1.15}, "bowing_at_this_x_eV": -1.31, "end_members_gaps_in_this_structure_eV": {"Bi2Se3": 0.82, "In2Se3": 0.59}, "mixing_energy_meV_per_atom": 1.2, "interaction_parameter_eV_per_shared_site": 0.06, "formation_energy_eV_per_atom": -0.45, "density_g_per_cm3": 7.41, "volume_Å3_per_atom": 28.87, "volume_above_vegards_law_percent": 0.0, "mean_nearest_neighbour_distances_Å": {"Bi–Se": 2.96, "In–Se": 2.81}}, "structure": {"cell": {"a": 4.134, "c": 29.265}, "sites": [[{"Bi": 0.944, "In": 0.056}, "6c", 0, 0, 0.3992], ["Se", "3a", 0, 0, 0], ["Se", "6c", 0, 0, 0.2147]], "relaxed_in": "r²SCAN+rVV10", "starting_structure": "one between the relaxed Bi2Se3 and In2Se3, both begun in the structure of Bi2Se3, which is a measured one from the Crystallography Open Database"}, "ground_state": {"method": "r²SCAN+rVV10", "program": "dft", "energy_above_hull_meV_per_atom": 1}, "notes_on_the_results": {"notes": ["The gap with spin–orbit coupling has no value, since the coupling may have inverted r²SCAN+rVV10's bands, whose gap is 0.73 eV without it. Taken as it stands, the coupling's change of −0.63 eV would give 0.31 eV.", "The bowing is of the gap at Γ, which is 0.82 eV in Bi2Se3 and 1.70 in In2Se3.", "By a learned potential, In2Se3 would distort in this structure and gain 17 meV per atom. Its energy and volume leave that out, while the alloy's cell was free to distort, so the mixing energy may be too low, and the departure from Vegard's law may be the distortion's.", "The structure is the supercell's average, in Bi2Se3's symmetry, and the atoms lie up to 0.22 Å from its sites. A learned potential took the relaxation's first steps, and DFT finished it."]}, "run_times": {"this_property": ["r²SCAN+rVV10 single point, 4 runs (5 atoms, 100 k-points): from 5 s to 9 s (spin-polarised) on 4 vCPUs, summing to 29 s.", "r²SCAN+rVV10 relaxation, 2 runs (5 atoms): 16 s (338 k-points, 6 steps) and 17 s (121 k-points, 7 steps) on 4 vCPUs (Intel Xeon).", "r²SCAN+rVV10 single point with band energies, 2 runs (5 atoms, 200 k-points): 4 s (bands at 7 k-points) and 8 s (bands at 104 k-points) on 4 vCPUs (AMD EPYC 9R45).", "r²SCAN+rVV10+SOC single point with band energies (5 atoms, 100 k-points, bands at 9 k-points): 8 s on 4 vCPUs (AMD EPYC 9R45).", "r²SCAN+rVV10+SOC single point with density of states (5 atoms, 121 k-points, 968-point k-mesh for the density of states): 62 s on 16 vCPUs (AMD EPYC).", "The learned potential PET-MAD, first guess at the structure, which DFT may not use (5 atoms): 10 s on 4 vCPUs (AMD EPYC).", "r²SCAN+rVV10 relaxation, 3 runs (5 atoms): from 8 s (100 k-points, 4 steps) to 14 s (169 k-points, 7 steps) on 4 vCPUs (AMD EPYC), summing to 31 s.", "r²SCAN+rVV10 relaxation, 2 runs: 11 s (5 atoms, 392 k-points, 4 steps) and 3.0 min (90 atoms, 2×2×2 k-mesh, 5 steps) on 16 vCPUs (AMD EPYC).", "r²SCAN+rVV10 single point with band energies, 4 runs (5 atoms): from 6 s (18 k-points, bands at 7 k-points) to 11 s (242 k-points, bands at 105 k-points) on 4 vCPUs (AMD EPYC), summing to 31 s.", "r²SCAN+rVV10 single point with band energies (90 atoms, 1 k-point, bands at 8 k-points): 1.7 min on 16 vCPUs (AMD EPYC).", "The learned potential PET-MAD, relaxations of the shaken end members, with the choice of their supercell (90 atoms): 2.6 min on 4 vCPUs (AMD EPYC).", "HSE06 single point with band energies, 4 runs (5 atoms, bands at 7 k-points): from 17 s to 27 s (both of those: 121 k-points) on 16 vCPUs (AMD EPYC), summing to 90 s.", "icet and the learned potential PET-MAD, search for a special quasirandom structure, and its relaxation to start DFT from (90 atoms): 42 s on 4 vCPUs (AMD EPYC).", "r²SCAN+rVV10 single point, 2 runs (5 atoms, 144 k-points): 9 to 11 s each on 4 vCPUs (AMD EPYC).", "r²SCAN+rVV10+SOC single point with band energies, 2 runs (5 atoms, 18 k-points, bands at 7 k-points): 11 to 13 s each on 4 vCPUs (AMD EPYC).", "r²SCAN+rVV10+SOC single point with band energies (90 atoms, 1 k-point, bands at 1 k-point): 2.4 min on 16 vCPUs (AMD EPYC).", "HSE06 single point with unfolded bands (90 atoms, 1 k-point, bands at 3 k-points): 67 min on 32 vCPUs (AMD EPYC).", "Together these used 39 vCPU-hours.", "Of these, the runs added for a random alloy's supercell (methods run: r²SCAN+rVV10, a learned potential, HSE06, r²SCAN+rVV10+SOC) used 38 vCPU-hours.", "A calculation may also rest on runs that weren't added for it.", "Its runs, timed or not, include those on its pure end members."]}}